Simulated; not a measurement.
{"material": "amorphous SiO₂/largely crystalline HfO₂ with an oxide layer of 75% Ti and 25% Nb", "family": "dipole layers between amorphous silica and largely crystalline hafnia", "design": {"dopant": "Ti", "codopant": "Nb", "share": 25}, "added_cations_1e14_per_cm2": {"Nb": 1.81, "Ti": 5.44}, "method": "Learned potentials made this structure. NEP89 quenched the two films, and PET-MAD relaxed them, and then, with every mass set to 25 u, melted the middle of the stack at 5000 K, held it at 3200 K for 4.5 ps, cooled it to 1400 K in 9 ps and then to 100 K, and relaxed it. r²SCAN at 500 eV (PAW, Γ point, dipole correction) then relaxed it for up to 12 steps, towards 0.12 eV/Å. Atoms tagged 0 stayed where the potentials put them, and those tagged 2 moved as one body. The undoped stacks' and crystalline oxides' values were calculated beforehand in the DFT code, with the same PAW files. A threshold shift is the vacuum step of a blank, which is the same stack with a layer of HfO₂, less this stack's.", "check_against_measurements": "This method missed its check: for six elements, differences between mean shifts were 0.32 V off, where 0.25 was allowed and predicting no change gives 0.44. That supports a large change's direction, and not its size. The other quantities are unchecked. No measured shift was compared for Nb. Measured with Ti alone, in other stacks: about +0.25 V for 1 nm of its oxide (Maeng et al., Applied Physics Letters 96, 082905, 2010).", "limits": "There is no silicon channel, gate metal or fixed charge, and the layer was put at the interface by hand. The potentials have no explicit long-range electrostatics. PET-MAD's energies favour large dipoles more than r²SCAN's do, so it probably exaggerates differences between layers. The slab's free faces can set its gap. The melt's height is fixed by an assumed volume for each oxide, which the added thickness mostly repeats.", "note": "This is one small glass. Its step scatters from glass to glass by 0.6 to 1.2 V, depending on the layer, so only the mean of many is a prediction. A state's shares are as the DFT code divides it among the atoms, and another division would give other shares.", "zero_of_the_shifts": "The blank only adds HfO₂ to HfO₂, which should shift nothing, yet its vacuum step lies 0.26 ± 0.05 V from that of the stack with no layer, for an unknown cause. So the zero of these shifts is unsure by about that much, and those from the blank were mostly more negative than the measured ones. This layer's mean shift is negative from the blank and positive from the stack with no layer, so the calculation doesn't show which way it moves a threshold.", "threshold_shift_of_all_cells_V": {"mean": -0.107, "standard_error": 0.066, "cells": 125, "mean_from_the_stack_with_no_layer": 0.155}, "r2SCAN": {"vacuum_step_hafnia_less_silica_eV": -0.857, "slab_gap_eV": 3.31, "highest_filled_state_shares": {"O": 0.95, "Si": 0.0, "Hf": 0.05, "Ti": 0.0, "Nb": 0.0}, "lowest_empty_state_shares": {"O": 0.2, "Si": 0.01, "Hf": 0.01, "Ti": 0.68, "Nb": 0.1}, "threshold_shift_V": 0.061, "largest_force_left_eV_per_angstrom": 0.287, "dopants": {"Nb": {"effective_coordination_number": 4.54, "oxygen_bond_angstrom": 1.901, "share_of_its_oxygens_on_Si": 0.33, "share_of_its_oxygens_on_Hf": 0.33}, "Ti": {"effective_coordination_number": 3.92, "oxygen_bond_angstrom": 1.84, "share_of_its_oxygens_on_Si": 0.18, "share_of_its_oxygens_on_Hf": 0.59}}, "Si_O_Si_bridges": 43, "oxygens_on_one_Si": 10, "O_O_bonds": 0}, "structure_from_the_learned_potentials": {"cell_angstrom": [10.5, 10.5, 29.0], "elements": "O Si O O Si O O O Si O O O Si Si O O Si O O Si Si Si O O O O O O O Si Si O O Si O Si Si O Si O O O O O O O Si O O Si O Si O Si O Si O O O Si O O O Si O O Si Si O O O O O O Hf O O Hf O Hf O Hf O O Hf O O O O O O Hf O O Hf Hf O O Hf O Hf O O O O O O Hf Hf Hf O Hf O Hf Hf O Hf O O O O Hf O O O Hf Hf O O Hf O O O Hf O O Hf O O O Hf O O O O Ti Ti Nb O O O O O O O Ti Ti O Ti O O O Ti O O Nb O O O", "tags": "1110100111100111100000000110110111001101000010001111101001101001000010112221222212112121221121211111221121111122211211221122122112221211122212211111111111111111111111111", "positions_angstrom": [[9.356, 10.463, 12.747], [9.204, 8.97, 12.2], [5.856, 6.011, 9.142], [5.727, 4.44, 7.26], [1.393, 7.55, 11.689], [9.86, 3.636, 5.86], [4.069, 10.345, 7.598], [10.473, 7.94, 12.426], [2.077, 1.703, 10.86], [6.952, 3.811, 9.626], [3.701, 6.014, 16.374], [3.89, 1.062, 5.256], [5.192, 7.603, 6.044], [6.266, 0.872, 10.869], [0.831, 4.965, 10.018], [3.162, 5.889, 9.171], [1.563, 6.194, 9.225], [2.062, 2.992, 5.608], [9.553, 6.292, 6.018], [6.739, 4.906, 8.417], [4.602, 10.347, 6.053], [10.162, 10.208, 6.486], [0.714, 2.523, 7.796], [4.682, 3.587, 5.172], [3.867, 2.398, 7.514], [7.844, 8.47, 13.027], [2.5, 0.824, 12.181], [0.279, 1.008, 5.688], [9.098, 2.599, 8.924], [8.373, 8.534, 9.321], [3.622, 2.554, 5.895], [1.243, 7.556, 10.065], [4.256, 9.744, 13.67], [5.816, 8.254, 10.782], [6.201, 0.14, 6.221], [4.479, 6.776, 8.888], [0.092, 3.691, 14.069], [0.57, 1.44, 10.268], [4.22, 1.172, 8.54], [3.03, 1.239, 9.654], [7.399, 4.626, 5.284], [4.439, 8.884, 5.346], [8.222, 4.952, 7.731], [5.248, 6.187, 5.249], [5.511, 1.311, 9.488], [1.017, 6.368, 7.725], [5.783, 4.693, 5.667], [9.318, 7.638, 8.353], [0.281, 4.511, 12.706], [1.368, 4.648, 11.531], [2.468, 8.667, 12.099], [2.796, 9.945, 12.996], [7.773, 1.914, 14.718], [8.778, 4.847, 6.184], [7.212, 7.742, 10.133], [7.301, 9.563, 6.723], [8.658, 9.953, 5.945], [2.216, 3.257, 11.382], [2.052, 6.074, 11.995], [10.303, 7.266, 7.109], [7.81, 1.211, 10.457], [10.142, 0.188, 8.04], [4.367, 7.405, 7.414], [8.121, 2.834, 10.164], [7.586, 9.566, 8.326], [0.325, 8.695, 6.455], [10.347, 1.604, 8.807], [0.586, 2.57, 6.18], [8.682, 3.22, 11.619], [6.732, 8.081, 6.321], [9.181, 9.156, 10.567], [4.543, 8.08, 9.825], [8.798, 9.429, 21.814], [5.298, 6.706, 22.013], [1.799, 8.181, 23.399], [6.894, 0.145, 20.043], [3.54, 1.785, 23.823], [0.045, 0.344, 22.293], [5.291, 4.177, 21.816], [0.045, 5.593, 22.3], [1.472, 3.682, 15.029], [5.3, 8.18, 23.403], [3.59, 5.32, 20.136], [6.029, 4.037, 15.3], [7.046, 0.342, 22.3], [2.285, 4.878, 17.976], [7.044, 1.782, 23.828], [7.133, 2.826, 19.827], [0.048, 9.476, 23.766], [1.796, 6.706, 22.011], [5.11, 0.028, 17.868], [8.855, 4.13, 19.717], [1.795, 1.457, 22.007], [7.952, 2.903, 17.353], [8.792, 2.929, 23.404], [1.722, 8.992, 19.729], [3.713, 0.162, 20.161], [6.99, 8.14, 20.067], [6.943, 1.431, 18.409], [5.402, 5.197, 18.114], [1.793, 2.928, 23.4], [7.051, 9.476, 23.776], [0.047, 2.097, 13.735], [6.328, 1.526, 12.342], [3.548, 7.036, 23.823], [1.79, 6.856, 14.954], [1.988, 2.316, 18.279], [5.29, 3.904, 19.719], [0.277, 1.09, 18.343], [3.575, 6.543, 18.488], [0.045, 1.782, 23.824], [3.546, 5.593, 22.298], [8.797, 6.707, 22.012], [8.361, 1.646, 12.836], [1.755, 3.904, 19.644], [8.795, 1.459, 22.011], [10.213, 7.093, 17.901], [8.778, 0.409, 18.263], [3.55, 9.479, 23.774], [0.049, 7.034, 23.827], [7.194, 6.219, 16.566], [8.693, 9.351, 19.666], [5.303, 9.427, 21.818], [5.296, 1.455, 22.014], [6.967, 5.33, 20.192], [8.799, 8.18, 23.401], [7.045, 5.592, 22.301], [0.151, 5.175, 20.204], [10.337, 2.808, 19.342], [3.545, 0.343, 22.297], [7.036, 4.225, 23.777], [1.802, 9.428, 21.813], [1.955, 10.376, 18.331], [5.292, 2.93, 23.402], [0.239, 5.614, 16.619], [0.068, 0.059, 20.145], [5.246, 9.195, 19.647], [8.787, 4.179, 21.819], [7.05, 7.032, 23.828], [1.793, 4.177, 21.817], [7.048, 6.689, 18.607], [0.038, 4.224, 23.774], [3.541, 4.228, 23.774], [0.449, 1.124, 16.285], [5.107, 2.432, 18.256], [7.801, 3.403, 15.632], [1.505, 1.43, 14.998], [6.046, 8.575, 13.755], [3.336, 8.917, 16.236], [1.782, 7.464, 18.237], [3.546, 8.074, 19.961], [3.266, 1.183, 15.67], [8.823, 5.61, 18.436], [5.975, 9.822, 11.13], [5.63, 7.063, 14.664], [1.84, 5.278, 16.09], [1.625, 8.503, 15.544], [5.282, 7.728, 18.161], [4.444, 10.253, 15.996], [8.451, 8.138, 18.04], [0.136, 8.509, 16.462], [6.107, 9.757, 15.267], [3.532, 1.41, 18.766], [3.531, 2.777, 20.096], [10.367, 8.096, 19.728], [5.561, 5.662, 16.022], [9.249, 4.183, 14.809], [5.43, 7.603, 12.186], [1.683, 10.042, 14.246]]}, "structure_after_r2SCAN": {"cell_angstrom": [10.5, 10.5, 29.0], "elements": "O Si O O Si O O O Si O O O Si Si O O Si O O Si Si Si O O O O O O O Si Si O O Si O Si Si O Si O O O O O O O Si O O Si O Si O Si O Si O O O Si O O O Si O O Si Si O O O O O O Hf O O Hf O Hf O Hf O O Hf O O O O O O Hf O O Hf Hf O O Hf O Hf O O O O O O Hf Hf Hf O Hf O Hf Hf O Hf O O O O Hf O O O Hf Hf O O Hf O O O Hf O O Hf O O O Hf O O O O Ti Ti Nb O O O O O O O Ti Ti O Ti O O O Ti O O Nb O O O", "tags": "1110100111100111100000000110110111001101000010001111101001101001000010112221222212112121221121211111221121111122211211221122122112221211122212211111111111111111111111111", "positions_angstrom": [[9.557, 10.702, 12.645], [9.283, 9.186, 12.162], [5.866, 6.021, 9.123], [5.727, 4.44, 7.26], [1.381, 7.616, 11.715], [9.86, 3.636, 5.86], [4.069, 10.345, 7.598], [10.44, 8.039, 12.392], [2.103, 1.736, 10.848], [6.946, 3.824, 9.627], [4.233, 6.333, 16.769], [3.89, 1.062, 5.256], [5.192, 7.603, 6.044], [6.255, 0.843, 10.789], [0.811, 5.03, 10.095], [3.153, 5.893, 9.165], [1.557, 6.223, 9.247], [2.062, 2.992, 5.608], [9.553, 6.292, 6.018], [6.739, 4.906, 8.417], [4.602, 10.347, 6.053], [10.162, 10.208, 6.486], [0.714, 2.523, 7.796], [4.682, 3.587, 5.172], [3.867, 2.398, 7.514], [7.9, 8.85, 13.019], [2.556, 0.845, 12.135], [0.279, 1.008, 5.688], [9.088, 2.594, 8.889], [8.398, 8.554, 9.321], [3.622, 2.554, 5.895], [1.288, 7.608, 10.078], [4.478, 9.769, 13.322], [5.903, 8.192, 10.804], [6.201, 0.14, 6.221], [4.479, 6.776, 8.888], [0.662, 3.75, 14.358], [0.59, 1.48, 10.257], [4.22, 1.172, 8.54], [3.045, 1.238, 9.645], [7.399, 4.626, 5.284], [4.439, 8.884, 5.346], [8.222, 4.952, 7.731], [5.248, 6.187, 5.249], [5.538, 1.342, 9.426], [1.017, 6.368, 7.725], [5.783, 4.693, 5.667], [9.318, 7.638, 8.353], [0.508, 4.39, 12.878], [1.421, 4.669, 11.581], [2.41, 8.719, 12.24], [2.928, 10.027, 12.992], [7.994, 2.111, 14.584], [8.778, 4.847, 6.184], [7.293, 7.694, 10.127], [7.301, 9.563, 6.723], [8.658, 9.953, 5.945], [2.286, 3.304, 11.3], [2.022, 6.138, 12.04], [10.303, 7.266, 7.109], [7.799, 1.256, 10.443], [10.142, 0.188, 8.04], [4.367, 7.405, 7.414], [8.134, 2.868, 10.131], [7.586, 9.566, 8.326], [0.325, 8.695, 6.455], [10.347, 1.604, 8.807], [0.586, 2.57, 6.18], [8.705, 3.259, 11.586], [6.732, 8.081, 6.321], [9.179, 9.28, 10.526], [4.568, 8.001, 9.919], [9.36, 9.805, 22.228], [5.861, 7.082, 22.427], [2.362, 8.556, 23.813], [7.45, 0.507, 20.484], [4.103, 2.16, 24.237], [0.608, 0.72, 22.707], [5.854, 4.553, 22.23], [0.608, 5.969, 22.714], [2.01, 4.042, 15.297], [5.863, 8.556, 23.817], [4.174, 5.689, 20.532], [6.617, 4.462, 15.545], [7.609, 0.718, 22.714], [2.823, 5.225, 18.382], [7.607, 2.158, 24.242], [7.769, 3.244, 20.029], [0.611, 9.851, 24.18], [2.359, 7.082, 22.425], [5.738, 0.318, 18.279], [9.421, 4.554, 20.15], [2.358, 1.832, 22.421], [8.279, 2.818, 17.311], [9.355, 3.305, 23.818], [2.268, 9.338, 20.159], [4.294, 0.528, 20.591], [7.543, 8.487, 20.452], [7.47, 1.716, 18.779], [5.987, 5.54, 18.477], [2.355, 3.304, 23.814], [7.614, 9.852, 24.19], [0.889, 2.163, 14.113], [6.244, 1.471, 12.281], [4.11, 7.412, 24.237], [2.31, 7.051, 15.222], [2.521, 2.676, 18.701], [5.864, 4.293, 20.098], [0.828, 1.441, 18.758], [4.104, 6.896, 18.882], [0.607, 2.157, 24.238], [4.109, 5.969, 22.712], [9.36, 7.082, 22.426], [8.228, 1.668, 12.72], [2.295, 4.277, 20.034], [9.358, 1.835, 22.425], [10.774, 7.393, 18.328], [9.34, 0.744, 18.707], [4.113, 9.854, 24.188], [0.612, 7.41, 24.241], [7.574, 6.849, 16.872], [9.25, 9.698, 20.085], [5.866, 9.803, 22.232], [5.859, 1.831, 22.428], [7.528, 5.712, 20.598], [9.362, 8.556, 23.815], [7.608, 5.967, 22.715], [0.708, 5.594, 20.58], [10.85, 3.209, 19.685], [4.108, 0.718, 22.711], [7.598, 4.6, 24.191], [2.365, 9.803, 22.227], [2.522, 10.73, 18.775], [5.855, 3.306, 23.816], [0.786, 5.918, 16.995], [0.637, 0.435, 20.564], [5.796, 9.533, 20.096], [9.349, 4.555, 22.233], [7.612, 7.408, 24.242], [2.355, 4.553, 22.231], [7.58, 7.067, 18.958], [0.6, 4.6, 24.188], [4.104, 4.603, 24.188], [1.018, 1.323, 16.707], [5.632, 2.756, 18.715], [8.214, 3.477, 15.686], [2.077, 1.517, 15.383], [6.104, 8.75, 13.756], [3.759, 9.138, 16.625], [2.308, 7.78, 18.729], [4.091, 8.431, 20.388], [3.871, 1.363, 16.022], [9.309, 5.908, 18.728], [6.055, 9.788, 10.96], [5.897, 7.27, 14.805], [2.364, 5.557, 16.427], [2.146, 8.707, 15.799], [5.793, 8.1, 18.584], [4.942, 10.464, 16.54], [9.037, 8.473, 18.45], [0.731, 8.714, 16.82], [6.181, 9.967, 15.299], [4.064, 1.802, 19.242], [4.063, 3.165, 20.529], [10.905, 8.458, 20.153], [6.07, 6.049, 16.314], [9.82, 4.161, 15.154], [5.675, 7.568, 12.252], [2.153, 10.204, 14.466]]}, "run_times": ["melt and quench of 2 cells with the learned potential PET-MAD, 64 runs (169 atoms): 2,472 to 5,498 s each on 4 vCPUs (AMD EPYC, Intel Xeon).", "r²SCAN relaxation, 127 runs (169 atoms): 113 to 826 s each on 16 vCPUs (AMD EPYC, Intel Xeon).", "HSE06 single point, 4 runs (169 atoms): 507 to 950 s each on 16 vCPUs (AMD EPYC, Intel Xeon)."]}